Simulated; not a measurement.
{"formula": "Cm3CoAl3Ge2", "space_group": "P-62m", "property": "relaxed structure and formation energy", "method": {"name": "r²SCAN", "program": "dft", "known_error": "On compounds of Pa to Cm in our tests, with or without rVV10, it missed over 50 measured formation enthalpies by 0.07 to 0.08 eV per atom and 147 volumes by 2.2% on average."}, "notes": ["DFT took every step of the relaxation. No distortion of lower symmetry was looked for, except any that an order of spins or orbitals brings, so the crystal may be unstable against one.", "The values with spin–orbit coupling rest on a further run, with no atom moved and the spins started along c. All the others leave it out. With Pa to Cm we haven't tested the coupling's effect on the formation energy against measurement, and it can differ much between functionals and between programs.", "The hull is built from a list of measured and predicted phases of these elements, in the same method. Most of those were relaxed by a learned potential and then loosely by DFT, which in a few left the potential's cell as it was.", "In our tests the cohesive energies of 22 transition metals missed by 0.4 eV per atom on average, and a compound carries its elements' errors in proportion.", "In our tests the cohesive energies of Th to Cm missed by up to 1 eV per atom.", "The density takes Cm's mass number as 247.", "The states at the Fermi level are averaged over about 0.1 eV.", "Our list of phases has no other structure of this formula, so none was compared.", "Nearly all the compounds of Cm from which the hull is built are copies of like elements' compounds, so a missing competing phase is likelier than usual.", "r²SCAN puts the magnetic metals Cr, Fe and Co too low in energy beside many of their compounds, so one that has been made can seem unstable, most of all where that element is among its competing phases. In our tests, the formation energies of CoSb, Co₂P, Zr₂Co, HfCo₂, FeGe, FeSi and Cr₃Si lay about 0.1 to 0.2 eV per atom above measured ones, but those of Pt's alloys with Cr or Fe (CrPt₃, FePt, FePt₃ and Fe₃Pt) lay about as far below.", "Curium has no stable isotope, so this crystal is radioactive.", "r²SCAN can give a metal moments that are too large, or that the real one lacks, and can choose the wrong order."], "caution": "Some of these results are doubtful; see the notes after them.", "values": {"formation_energy_eV_per_atom": -0.642, "energy_above_hull_meV_per_atom": 11, "cohesive_energy_eV_per_atom": 4.49, "band_gap_eV": 0.0, "states_at_fermi_level_per_eV_per_atom": 0.33, "unenhanced_sommerfeld_coefficient_mJ_per_K2_per_mol_of_atoms": 0.78, "density_g_per_cm3": 9.52, "volume_Å3_per_atom": 19.89, "magnetic_order": "ferromagnetic", "kind_of_order_is_decided_in_this_method": false, "net_moment_μB_per_formula_unit": 21.86, "formation_energy_with_spin_orbit_eV_per_atom": -0.651, "band_gap_with_spin_orbit_eV": 0.0, "states_at_fermi_level_with_spin_orbit_per_eV_per_atom": 0.34, "dimensions_of_bonding": 3, "is_polar": false, "nearest_neighbours_Å": {"Co–Al": 2.63, "Al–Ge": 2.8, "Cm–Co": 2.82}, "neighbours": {"Cm": "1 Co at 2.82 Å, 4 Ge at 3.00 Å and 6 Al (4 at 3.23 and 2 at 3.36 Å)", "Co": "6 Al at 2.63 Å and 3 Cm at 2.82 Å", "Al": "2 Co at 2.63 Å, 2 Al at 2.71 Å, 2 Ge at 2.80 Å and 6 Cm (4 at 3.23 and 2 at 3.36 Å)", "Ge": "3 Al at 2.80 Å and 6 Cm at 3.00 Å"}, "shortest_distances_of_other_pairs_Å": {"Cm–Cm": 3.7}, "lowest_mixture_of_other_formulas": [{"formula": "Cm5Ge4", "space_group": "P4_12_12", "share_of_atoms": 0.375, "formation_energy_eV_per_atom": -0.808, "structure_is_by_analogy": true}, {"formula": "Cm2CoAl4Ge2", "space_group": "I4/mmm", "share_of_atoms": 0.25, "formation_energy_eV_per_atom": -0.611, "structure_is_by_analogy": true}, {"formula": "CmAl2", "space_group": "Fd-3m", "share_of_atoms": 0.208, "formation_energy_eV_per_atom": -0.517, "structure_is_by_analogy": true}, {"formula": "CoAl", "space_group": "Pm-3m", "share_of_atoms": 0.167, "formation_energy_eV_per_atom": -0.537, "structure_is_from": "the Materials Project"}], "energy_above_that_mixture_meV_per_atom": 11}, "structure": {"cell": {"a": 7.001, "c": 4.217}, "sites": [["Cm", "3f", 0.4024, 0, 0], ["Co", "1a", 0, 0, 0], ["Al", "3g", 0.7765, 0, 0.5], ["Ge", "2d", "1/3", "2/3", 0.5]], "relaxed_in": "r²SCAN", "before_relaxation": {"source": "a calculated one, made by putting other elements into a structure from the Materials Project or the Crystallography Open Database, with its cell estimated from like compounds, by learned potentials and a fit to DFT's volumes", "space_group": "P-62m", "cell": {"a": 7.025, "c": 4.214}, "sites": [["Cm", "3f", 0.3999, 0, 0], ["Co", "1a", 0, 0, 0], ["Al", "3g", 0.7761, 0, 0.5], ["Ge", "2d", "1/3", "2/3", 0.5]]}}, "notes_on_the_results": {"notes": ["The formation energy is relative to antiferromagnetic distorted double hcp Cm, ferromagnetic fcc Co (lower in r²SCAN than its usual form), fcc Al and diamond Ge.", "The relaxed crystal is itself among the listed phases, one built by analogy with a form of Er₃CoAl₃Ge₂.", "The magnetic order is undecided, since the lowest states are too close to rank with confidence."]}, "run_times": {"relaxation_and_ground_state": ["r²SCAN single point, 11 runs (spin-polarised): from 51 s (9 atoms, 96 k-points) to 3.9 min (9 atoms, 225 k-points, light settings) on 4 vCPUs (Intel Xeon), summing to 23 min.", "r²SCAN single point, 5 runs (18 atoms, spin-polarised): from 50 s (162 k-points, light settings) to 81 s (5×5×5 k-mesh, light settings) on 16 vCPUs (Intel Xeon), summing to 5.3 min.", "r²SCAN relaxation, 2 runs (spin-polarised): 96 s (9 atoms, 243 k-points, 5 steps) and 3.1 min (18 atoms, 135 k-points, 6 steps) on 16 vCPUs (Intel Xeon).", "r²SCAN single point with band energies (9 atoms, 588 k-points, bands at 134 k-points, spin-polarised): 2.0 min on 16 vCPUs (Intel Xeon).", "r²SCAN single point with density of states (9 atoms, 112 k-points, 896-point k-mesh for the density of states, spin-polarised): 38 s on 16 vCPUs (Intel Xeon).", "r²SCAN+SOC single point with density of states (9 atoms, 112 k-points, 896-point k-mesh for the density of states): 4.5 min on 16 vCPUs (Intel Xeon).", "Together these used 6.1 vCPU-hours."]}}